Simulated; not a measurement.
{"formula": "Sc2MoInC", "space_group": "P4/mmm", "property": "optical response and colour of a metal", "method": {"name": "r²SCAN", "program": "dft", "known_error": "In our tests on 21 metals, its reflectance near 633 nm missed the measured one by 4 percentage points in the median, but by 19 to 28 in copper, TiN and AuAl₂, and in an earlier test by 38 in VN."}, "notes": ["The spectrum is that of independent particles, without local fields or spin–orbit coupling. The free electrons' damping isn't calculated, but taken as 0.1 eV. The transitions between bands are smeared by 0.1 eV, and their lifetimes, which would smooth peaks and dips, are left out.", "A reflectance is a flat surface's at normal incidence, and the colour is that of its mirror reflection in daylight. They and ε are means over polarisations. The film is free-standing and has that mean ε, and the sunlight is AM1.5G. The sphere is far smaller than the wavelength, and a value for a range is a mean over photon energy. The dip is the lowest clear local minimum from 390 to 750 nm, and its place is only rough.", "The lowest plasmon is taken as the first energy at which ε₁ rises through zero with an ε₂ under 2, or under 5 if that zero is sharp. The strongest peak of energy loss can lie far higher. Over 8 eV ε₁ often grazes zero, so the plasmon can be many eV wide, and another zero could have counted. Its energy hasn't been tested against measurement."], "values": {"unscreened_plasma_energy_of_free_electrons_eV": 2.97, "least_unscreened_plasma_energy_over_polarisations_eV": 2.36, "polarisation_of_plasmon_and_onset": "along c", "lowest_plasmon_eV": 9.01, "interband_onset_eV": null, "reflectance_percent": {"450 nm": 44, "550 nm": 46, "633 nm": 55, "650 nm": 57}, "permittivity_at_633_nm": {"ε1": -1.8, "ε2": 19}, "dip_in_reflectance": {"wavelength_nm": 460, "reflectance_percent": 44}, "interband_ε2": {"0.5 eV": 28, "0.75 eV": 35, "1 eV": 22, "1.25 eV": 18, "1.5 eV": 23, "2 eV": 18, "3 eV": 15, "5 eV": 7.7}, "plasmonic_quality_−ε1/ε2_at_633_nm": 0.09, "colour_CIELAB": {"L*": 75, "a*": 4, "b*": 3, "C*": 5}, "sunlight_absorbed_by_an_opaque_piece_percent": 48, "daylight_through_a_10_nm_film_percent": 28, "width_of_hyperbolic_range_eV": 0.0, "absorption_of_a_small_sphere_in_water_um2_per_um3": {"400 to 700 nm": 14, "700 to 1350 nm": 4.5}, "mean_interband_ε2_from_800_to_2500_nm": 25}, "structure": {"cell": {"a": 4.564, "c": 4.123}, "sites": [["Sc", "2e", 0, 0.5, 0.5], ["Mo", "1a", 0, 0, 0], ["In", "1c", 0.5, 0.5, 0], ["C", "1b", 0, 0, 0.5]], "relaxed_in": "r²SCAN", "starting_structure": "a calculated one from the Alexandria database"}, "ground_state": {"method": "r²SCAN", "program": "dft", "energy_above_hull_meV_per_atom": 106, "magnetic_order": "none"}, "notes_on_the_results": {"notes": ["The free electrons' plasma energy is 2.97 eV (2.4 across c and 3.9 along c). The plasmon is given for light polarised along c, where the crystal conducts best. That polarisation's ε₁ first rises through zero at 0.73 eV, but with an ε₂ of 23 that is too damped to count as a plasmon. The lowest zero that is sharp, or has little loss, is the plasmon at 9.01 eV.", "Up to 8 eV, the mean ε₂ of the transitions between bands has local peaks of 35 at 0.8 eV, 31 at 1.7 eV and 10 at 5.6 eV. For light polarised along c, the ε₂ of the transitions between bands is already over 1 at 0.3 eV, the lowest energy that is looked at, so no onset is given. A clear window, in which it stays under 1 just above the plasmon, is looked for only where the plasmon lies under 5 eV.", "At 633 nm, depending on the polarisation, it reflects 53% across c and 59% along c, a contrast of 7 points by the unrounded values.", "The absorption of a small sphere of it in water has no strong, clear peak between 0.5 and 5 eV, but rises to 57 μm² per μm³ by 5 eV. The sphere's plasmon needs ε₁ near −3.5 and a small ε₂.", "From 2.84 eV to 3.30 eV, ε₁ is negative for one polarisation and positive for another, and that is the widest of several such stretches. But to count as hyperbolic it has to be larger in size than ε₂ in both, and no such range is 0.05 eV wide. Within that stretch it comes nearest at 3.25 eV, where ε is 1.5 + 18i across c and −1.1 + 14i along c."]}, "run_times": {"this_property": ["r²SCAN single point with independent-particle optics (5 atoms, 686 k-points, 69 bands, k·p interpolation between the k-points): 26 s on 4 vCPUs (AMD EPYC)."]}}